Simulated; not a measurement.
{"property": "hyperfine couplings of a paramagnetic defect, as ESR and ENDOR would see them", "host": "wurtzite AlN", "formula": "AlN", "defect": "Y on a site of Al next to a vacancy of N", "symbol": "Y_Al–v_N", "charge": -2, "spin_S": "1/2", "method": "Every coupling is calculated by DFT, and not measured, in the plane-wave PAW program VASP 6.6.1 (a patched build), with the tensors as in Szász, Hornos, Marsman and Gali (Phys. Rev. B 88, 075202). Each is under its method's name: the screened hybrid HSE06; DD-PBE0, an unscreened hybrid with a share of 1/ε∞ = 0.236 of exact exchange (with ε∞ from r²SCAN in our DFT code); the meta-GGA r²SCAN; or the GGA PBEsol. With less exact exchange a trapped carrier tends to spread further. The cell has 160 sites, on r²SCAN's lattice from our DFT code, with the Γ point alone, a cutoff of 400 eV and the PAW files Al_GW, N and Y_sv. The starting structure and the spin came from an earlier search over sites, shapes and spins, in r²SCAN and HSE06 in our DFT code. HSE06 relaxed it at that spin, aiming at forces under 0.05 eV/Å. Each method was then made self-consistent at that one structure and spin, from HSE06's orbitals. To show the one k-point's error, which is probably smaller in the hybrids, PBEsol was also run on a 2×2×2 Monkhorst–Pack mesh. The contact term includes VASP's perturbative term for the core's polarisation at N, which VASP finds with a GGA's potential in every method. It leaves out the frozen core's polarisation at Al and Y. The calculation is scalar-relativistic, with no spin–orbit coupling, and so has no g shift and no orbital term. It has no vibrations either. Nuclear spins, moments and abundances are from EasySpin's table, after Stone (IAEA INDC(NDS)-0658 and 0650).", "lab_check": "Couplings of a host's own d metal, or of a guest like it, with spin in its d shell are hardly checked, and may be as poor as those of other transition metals. For transition-metal guests' own nuclei, the method missed its check against 28 measured couplings: HSE06's median error in a coupling's size was 39%, with 8 within 30%. DD-PBE0's was 39%, r²SCAN's 51% and PBEsol's 48%. Even the 16 d³ and d⁵ ions of V to Fe, which have little orbital moment, were all too small in size in HSE06, by 30 to 57%. The 5 d⁷ and d⁸ ions of Co, Ni and Cu, whose orbital term is left out, were all too large, by 15 to 216%. For nuclei other than transition-metal guests' own, the method passed its check against 73 measured couplings of 45 centres: HSE06's median error in a coupling's size was 7%, with 65 within 30%. DD-PBE0's was 7%, r²SCAN's 10% and PBEsol's 19%. HSE06's median error in 16 measured quadrupole couplings' sizes was 8%, and 58 of 71 centres had the point group of their source's model. Signs weren't checked, and many of the measured values were read from abstracts or from others' tables. Another 8 measured centres have no finished calculation.", "known_error": "In tests in HSE06 on a few centres, the largest coupling of the atom with the most spin changed by up to 7% in a cell twice as large (5 centres, in SiC, AlN, Si₃N₄ and HfO₂), by up to 3% with a higher cutoff and finer grids (9 centres), and by under 1% when relaxed further (10). In the first two of those tests, weaker couplings changed by up to 11% and 6%. All of those were at the Γ point. For five more centres in smaller cells of InGaZnO₄, In₂O₃ and ZnO, three of them at a mean-value point, the higher cutoff and finer grids changed none by over 4%. In narrower gaps the spin reaches further, and the errors are larger: for Se⁺ in Si, in PBEsol, 512 sites on a mesh changed the nearest Si's coupling by about 20%, and a weaker one by over a factor of two. Each PAW file was tested on a few small radicals or free ions, against all-electron X2C in PySCF in the same functional, with the coupling's operator by our own code. Each isotope below has VASP's error in a for the worst test with s-like spin, and for the worst with pure p or d spin, whose a comes from polarisation alone, where there was such a test. Those errors are percentages of the all-electron HSE06 value, and a positive one lies on the side away from zero. With p or d spin, much of r²SCAN's and PBEsol's difference from HSE06 in a is this error in the core's treatment, so b and the atoms' spins compare the functionals more fairly. The field gradients weren't tested in that way. Quadrupole couplings of B, Zn, Ga, Ge and In may be somewhat off. Searching 61 defects again, with three times the random moves, found a lower state at 7 of their 183 stable charges (4%).", "definitions": "Couplings are for H = S·A·I, with the state's whole spin S, and include the sign of the isotope's magnetic moment. The isotropic part a is the contact term. The axial part b is half of the dipolar principal value of largest size, so an axial tensor has a + 2b along its axis and a − b across it. At g = 2, 28.0 MHz splits a line by 1 mT. Vzz is the electric field gradient's principal value of largest size, and η is |Vxx − Vyy|/|Vzz|. In the methods other than HSE06, b and Vzz are from the principal values whose axes lie nearest to HSE06's. An atom's spin is the net spin, in electrons, of all the space that is nearer to it than to any other atom, so a vacancy's is shared among its neighbours. The parts by angular momentum are those within its PAW sphere, which misses much of a diffuse orbital and can take in some of a neighbour's. Places are in Å from the defect's middle. They and the axes are in the Cartesian frame of the primitive cell below. A small v is a vacancy.", "notes": ["Spin lies in the d shell of Y. Except in high-spin d⁵ and octahedral d³, the missing orbital term can change its couplings by up to a factor of three, or even their sign.", "The quadrupole coupling of Al may be somewhat too small, through its PAW file."], "structure_in_HSE06": {"in_words": "One Y lies on a 4-fold site of Al, with 4 N at 2.22 to 2.90 Å and 3 Al at 2.80 to 2.86 Å. A 4-fold site of N is empty, 1.65 Å from the Y.", "atoms_as_element_x_y_z_spin": ["Y -0.70 0.40 0.20 0.26", "Al 2.14 0.41 0.43 0.17", "Al 0.72 -2.07 0.44 0.17", "Al 0.73 -0.41 -2.07 0.08", "N -0.85 2.56 -0.28 0.01", "N -2.64 -0.54 -0.29 0.01", "N -0.87 0.51 2.50 0.00"]}, "spin_on_all_atoms_by_element": {"HSE06": {"Al": 0.5, "N": 0.24, "Y": 0.26}, "DD-PBE0": {"Al": 0.5, "N": 0.24, "Y": 0.26}, "r²SCAN": {"Al": 0.49, "N": 0.25, "Y": 0.26}, "PBEsol": {"Al": 0.51, "N": 0.26, "Y": 0.24}, "PBEsol on the mesh": {"Al": 0.5, "N": 0.26, "Y": 0.24}}, "isotopes": {"⁸⁹Y": {"I": "1/2", "γ/2π_MHz/T": -2.095, "natural_abundance_percent": 100.0, "tests_on_radicals": {"with pure d spin": "none", "with s-like spin": {"all_electron_a_in_HSE06_MHz": -782, "VASP's_error_percent": {"HSE06": 3, "r²SCAN": 4, "PBEsol": 3}}, "VASP's_error_in_b_in_HSE06_percent": 8}}, "²⁷Al": {"I": "5/2", "γ/2π_MHz/T": 11.103, "Q_barn": 0.1466, "natural_abundance_percent": 100.0, "tests_on_radicals": {"with s-like spin": {"all_electron_a_in_HSE06_MHz": 640, "VASP's_error_percent": {"HSE06": -1, "r²SCAN": -5, "PBEsol": 0}}, "with pure p spin": {"all_electron_a_in_HSE06_MHz": -118, "VASP's_error_percent": {"HSE06": 4, "r²SCAN": 11, "PBEsol": -4}}, "VASP's_error_in_b_in_HSE06_percent": 0}}, "¹⁴N": {"I": "1", "γ/2π_MHz/T": 3.078, "Q_barn": 0.02044, "natural_abundance_percent": 99.632, "tests_on_radicals": {"with s-like spin": {"all_electron_a_in_HSE06_MHz": 127, "VASP's_error_percent": {"HSE06": 2, "r²SCAN": 13, "PBEsol": 5}}, "with pure p spin": {"all_electron_a_in_HSE06_MHz": 26.2, "VASP's_error_percent": {"HSE06": 6, "r²SCAN": 67, "PBEsol": 22}}, "VASP's_error_in_b_in_HSE06_percent": 3}}}, "about_the_shells": "No symmetry was imposed on the runs. The approximate point group has those of the crystal's operations that keep the nearby atoms within 0.07 Å (0.2 Å in a flexible network, if its bonds match), and the main spins and their couplings within 15%, in HSE06 or on a mesh if one was run. Spins and tensors are averaged over it, since the supercell and its k-point often have less symmetry than the defect. Where they split like nuclei by more than that, the group found is too low. A shell is the nuclei of one element that lie about as far from the defect's middle and whose principal values match within about 5% of the largest, by symmetry or by chance. Its values are their mean, and its place, neighbours and axis are those of one of them. Only the defect's own atoms, those with the most spin and the most strongly coupled are given, and none that lies nearly as close to the defect's image in the next cell. The values are for one frozen structure, whose spin can be gathered on fewer atoms than ESR finds. A real centre that hops or tunnels between like distortions shows their average, and one on another of the host's sites may differ.", "approximate_point_group": "Cs", "shells": [{"nucleus": "⁸⁹Y", "count": 1, "role": "the defect's own and the one with the most spin in HSE06", "place_Å": "-0.70 0.40 0.20", "neighbours": "4 N at 2.22 to 2.90 Å", "spin_on_each_atom": {"HSE06": 0.26, "DD-PBE0": 0.258, "r²SCAN": 0.259, "PBEsol": 0.239, "PBEsol on the mesh": 0.237}, "spin_in_its_sphere_in_HSE06": {"s": 0.005, "p": 0.095, "d": 0.181, "f": 0.005}, "isotropic_a_MHz": {"HSE06": -21.1, "DD-PBE0": -20.7, "r²SCAN": -27.3, "PBEsol": -12.4, "PBEsol on the mesh": -12.5}, "axial_b_MHz": {"HSE06": -12.5, "DD-PBE0": -12.6, "r²SCAN": -12.3, "PBEsol": -12.3, "PBEsol on the mesh": -12.5}, "principal_values_in_HSE06_MHz": [-46.1, -11.6, -5.64], "axis_of_b_in_HSE06": "0.50 0.87 0.00"}, {"nucleus": "²⁷Al", "count": 2, "place_Å": "2.14 0.41 0.43", "from_the_nearest_atom_with_the_most_spin_Å": 2.84, "neighbours": "3 N at 1.93 to 1.99 Å", "spin_on_each_atom": {"HSE06": 0.168, "DD-PBE0": 0.168, "r²SCAN": 0.171, "PBEsol": 0.158, "PBEsol on the mesh": 0.157}, "spin_in_its_sphere_in_HSE06": {"s": 0.033, "p": 0.034, "d": 0.004}, "isotropic_a_MHz": {"HSE06": 304, "DD-PBE0": 303, "r²SCAN": 309, "PBEsol": 278, "PBEsol on the mesh": 279}, "axial_b_MHz": {"HSE06": 16.3, "DD-PBE0": 16.2, "r²SCAN": 17.1, "PBEsol": 14.1, "PBEsol on the mesh": 14.0}, "principal_values_in_HSE06_MHz": [336, 291, 284], "axis_of_b_in_HSE06": "0.94 0.01 0.35", "quadrupole_coupling_eQVzz/h_MHz": {"HSE06": -7.13, "DD-PBE0": -7.1, "r²SCAN": -7.01, "PBEsol": -6.38, "PBEsol on the mesh": -6.43}, "η_in_HSE06": 0.31}, {"nucleus": "²⁷Al", "count": 1, "place_Å": "0.73 -0.41 -2.07", "from_the_nearest_atom_with_the_most_spin_Å": 2.8, "neighbours": "3 N at 1.93 to 1.98 Å", "spin_on_each_atom": {"HSE06": 0.075, "DD-PBE0": 0.076, "r²SCAN": 0.071, "PBEsol": 0.081, "PBEsol on the mesh": 0.082}, "spin_in_its_sphere_in_HSE06": {"s": -0.006, "p": 0.003, "d": 0.009}, "isotropic_a_MHz": {"HSE06": -59.9, "DD-PBE0": -58.9, "r²SCAN": -73.8, "PBEsol": -33.0, "PBEsol on the mesh": -33.8}, "axial_b_MHz": {"HSE06": -3.85, "DD-PBE0": -3.8, "r²SCAN": -4.61, "PBEsol": -2.95, "PBEsol on the mesh": -2.99}, "principal_values_in_HSE06_MHz": [-67.7, -59.7, -52.5], "quadrupole_coupling_eQVzz/h_MHz": {"HSE06": -10.3, "DD-PBE0": -10.3, "r²SCAN": -9.97, "PBEsol": -8.96, "PBEsol on the mesh": -9.0}, "η_in_HSE06": 0.53}, {"nucleus": "²⁷Al", "count": 2, "place_Å": "3.81 3.19 0.39", "from_the_nearest_atom_with_the_most_spin_Å": 5.3, "neighbours": "4 N at 1.86 to 1.90 Å", "spin_on_each_atom": {"HSE06": 0.012, "DD-PBE0": 0.012, "r²SCAN": 0.013, "PBEsol": 0.013, "PBEsol on the mesh": 0.013}, "spin_in_its_sphere_in_HSE06": {"s": 0.004, "p": 0.005, "d": 0.001}, "isotropic_a_MHz": {"HSE06": 36.1, "DD-PBE0": 36.4, "r²SCAN": 38.7, "PBEsol": 39.9, "PBEsol on the mesh": 40.7}, "axial_b_MHz": {"HSE06": 2.13, "DD-PBE0": 2.14, "r²SCAN": 2.24, "PBEsol": 2.13, "PBEsol on the mesh": 2.09}, "principal_values_in_HSE06_MHz": [40.4, 34.1, 33.9], "axis_of_b_in_HSE06": "0.86 0.22 0.46", "quadrupole_coupling_eQVzz/h_MHz": {"HSE06": -3.14, "DD-PBE0": -3.14, "r²SCAN": -3.03, "PBEsol": -2.95, "PBEsol on the mesh": -2.97}, "η_in_HSE06": 0.66}, {"nucleus": "¹⁴N", "count": 2, "place_Å": "-0.87 -3.11 -0.18", "from_the_nearest_atom_with_the_most_spin_Å": 3.53, "neighbours": "4 Al at 1.86 to 1.99 Å", "spin_on_each_atom": {"HSE06": 0.067, "DD-PBE0": 0.067, "r²SCAN": 0.069, "PBEsol": 0.064, "PBEsol on the mesh": 0.065}, "spin_in_its_sphere_in_HSE06": {"s": 0.011, "p": 0.033}, "isotropic_a_MHz": {"HSE06": 33.2, "DD-PBE0": 33.2, "r²SCAN": 35.5, "PBEsol": 31.3, "PBEsol on the mesh": 32.2}, "core's_part_of_a_in_HSE06_MHz": -1.9, "axial_b_MHz": {"HSE06": 2.51, "DD-PBE0": 2.51, "r²SCAN": 2.62, "PBEsol": 2.38, "PBEsol on the mesh": 2.37}, "principal_values_in_HSE06_MHz": [38.2, 30.8, 30.6], "axis_of_b_in_HSE06": "0.34 0.94 0.01", "quadrupole_coupling_eQVzz/h_MHz": {"HSE06": -0.27, "DD-PBE0": -0.27, "r²SCAN": -0.27, "PBEsol": -0.27, "PBEsol on the mesh": -0.26}, "η_in_HSE06": 0.92}, {"nucleus": "¹⁴N", "count": 2, "place_Å": "0.71 -2.22 -2.76", "from_the_nearest_atom_with_the_most_spin_Å": 4.19, "neighbours": "4 Al at 1.86 to 1.94 Å", "spin_on_each_atom": {"HSE06": 0.013, "DD-PBE0": 0.014, "r²SCAN": 0.014, "PBEsol": 0.015, "PBEsol on the mesh": 0.015}, "spin_in_its_sphere_in_HSE06": {"s": 0.002, "p": 0.007}, "isotropic_a_MHz": {"HSE06": 4.92, "DD-PBE0": 4.97, "r²SCAN": 5.56, "PBEsol": 5.07, "PBEsol on the mesh": 5.38}, "core's_part_of_a_in_HSE06_MHz": -0.46, "axial_b_MHz": {"HSE06": 0.69, "DD-PBE0": 0.7, "r²SCAN": 0.76, "PBEsol": 0.71, "PBEsol on the mesh": 0.7}, "principal_values_in_HSE06_MHz": [6.31, 4.3, 4.16], "axis_of_b_in_HSE06": "-0.34 0.47 0.81", "quadrupole_coupling_eQVzz/h_MHz": {"HSE06": -0.3, "DD-PBE0": -0.3, "r²SCAN": -0.28, "PBEsol": -0.26, "PBEsol on the mesh": -0.28}, "η_in_HSE06": 0.25}, {"nucleus": "¹⁴N", "count": 2, "place_Å": "2.33 0.54 2.38", "from_the_nearest_atom_with_the_most_spin_Å": 3.73, "neighbours": "4 Al at 1.84 to 1.97 Å", "spin_on_each_atom": {"HSE06": 0.008, "DD-PBE0": 0.009, "r²SCAN": 0.008, "PBEsol": 0.009, "PBEsol on the mesh": 0.009}, "spin_in_its_sphere_in_HSE06": {"s": 0.001, "p": 0.004}, "isotropic_a_MHz": {"HSE06": 2.92, "DD-PBE0": 2.92, "r²SCAN": 2.73, "PBEsol": 3.23, "PBEsol on the mesh": 3.24}, "core's_part_of_a_in_HSE06_MHz": -0.31, "axial_b_MHz": {"HSE06": 0.58, "DD-PBE0": 0.58, "r²SCAN": 0.64, "PBEsol": 0.55, "PBEsol on the mesh": 0.56}, "principal_values_in_HSE06_MHz": [4.08, 2.47, 2.19], "axis_of_b_in_HSE06": "0.69 -0.08 0.72", "quadrupole_coupling_eQVzz/h_MHz": {"HSE06": -0.28, "DD-PBE0": -0.28, "r²SCAN": -0.24, "PBEsol": -0.22, "PBEsol on the mesh": -0.23}, "η_in_HSE06": 0.4}, {"nucleus": "¹⁴N", "count": 2, "place_Å": "-2.42 -5.78 -0.21", "from_the_nearest_atom_with_the_most_spin_Å": 6.43, "neighbours": "4 Al at 1.88 to 1.90 Å", "spin_on_each_atom": {"HSE06": 0.004, "DD-PBE0": 0.004, "r²SCAN": 0.004, "PBEsol": 0.004, "PBEsol on the mesh": 0.004}, "spin_in_its_sphere_in_HSE06": {"s": 0.001, "p": 0.002}, "isotropic_a_MHz": {"HSE06": 1.89, "DD-PBE0": 1.88, "r²SCAN": 2.17, "PBEsol": 2.31, "PBEsol on the mesh": 2.55}, "core's_part_of_a_in_HSE06_MHz": -0.11, "axial_b_MHz": {"HSE06": 0.17, "DD-PBE0": 0.17, "r²SCAN": 0.19, "PBEsol": 0.18, "PBEsol on the mesh": 0.19}, "principal_values_in_HSE06_MHz": [2.24, 1.72, 1.7], "axis_of_b_in_HSE06": "0.54 0.84 0.09", "quadrupole_coupling_eQVzz/h_MHz": {"HSE06": -0.14, "DD-PBE0": -0.14, "r²SCAN": -0.14, "PBEsol": -0.14, "PBEsol on the mesh": -0.13}, "η_in_HSE06": 0.28}], "agreement_between_methods": {"about": "Each is against HSE06. The overlap is 1 − Σ|s − s′|/Σ(|s| + |s′|) over all atoms, and is 1 where their spins are the same. The counts and the mean are over the shells above that have a principal value of 5 MHz or more in HSE06, and the mean is of the changes' sizes, in the principal value whose axis lies nearest to that of HSE06's largest. DD-PBE0 has nearly HSE06's share of exact exchange in this host, so their agreement is little test.", "DD-PBE0": {"overlap_of_the_atoms'_spins": 1.0, "shells_with_the_same_sign_of_a": "6 of 6", "same_strongest_shell": true, "mean_change_in_the_largest_principal_value_percent": 1}, "r²SCAN": {"overlap_of_the_atoms'_spins": 0.98, "shells_with_the_same_sign_of_a": "6 of 6", "same_strongest_shell": true, "mean_change_in_the_largest_principal_value_percent": 10}, "PBEsol": {"overlap_of_the_atoms'_spins": 0.95, "shells_with_the_same_sign_of_a": "6 of 6", "same_strongest_shell": true, "mean_change_in_the_largest_principal_value_percent": 15}}, "host_crystal": {"space_group": "P6_3mc", "primitive_cell_Å": ["3.1071 0.0000 0.0000", "-1.5536 2.6908 0.0000", "0.0000 0.0000 4.9789"], "supercell_matrix": [[-4, 0, 0], [1, -2, 2], [2, 5, 0]], "nearest_image_Å": 12.4}, "run_times": ["a rough start in PBEsol or PBEsol+U, an HSE06 relaxation, and the couplings in HSE06 and then in the three other methods, and in PBEsol on a mesh, in VASP (159 atoms): 3,195 s on 16 vCPUs (AMD EPYC)."]}